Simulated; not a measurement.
{"material": "Ta3Sn", "space_group": "Pm-3n (223)", "method": "Plane-wave PAW DFT in our DFT code, on a perfect, fully ordered crystal, which may really be disordered, or stable only at another pressure or temperature. The main method, r²SCAN, relaxed it at 0 K within its space group, and searched its primitive cell for a lower electronic or magnetic state. Its Fermi surface is in r²SCAN, PBEsol, LAK (the meta-GGA of Lebeda, Aschebrock and Kümmel), HSE06 and r²SCAN with spin–orbit coupling, all from that structure and any moments, with no further search. Spin–orbit coupling is left out unless it's named. The interpolated bands were cut into sheets at a row of energies, for a thermal mean at 295 K, and Chambers's formula was summed over the electrons' semiclassical orbits on them, without magnetic breakdown. Except in any section on phonons, the scattering isn't calculated. Every state is assumed to have either the same mean free path λ or the same relaxation time, whose size then cancels from the weak-field Hall coefficient. In r²SCAN, PBEsol, LAK and r²SCAN with spin–orbit coupling the sheets are the program's coarser ones, since the run with the usual ones failed. The Hall tensors for assumed scattering in r²SCAN, PBEsol, LAK and r²SCAN with spin–orbit coupling, at 295 K, and any bands' parts of them, come instead from further runs, in which our own code summed the weak-field limit of Chambers's formula over the sheets' triangles, with no orbits. Those sheets were cut at the usual accuracy, though in r²SCAN, PBEsol and LAK without the program's optional refinement.", "definitions": "The Hall tensor R is that of E = (R B) × J, and is negative for electrons. Its mean is a third of its trace. The Hall density is 1/|eR|, from that mean, and counts the carriers only for a single round pocket. ρλ is the resistivity times an equal path, and its mean is that of the mean conductivity. The Hall mobility is the size of the mean R over the mean resistivity, so in an anisotropic metal it mixes directions. It's left out where the anisotropy is extreme, or puts it above the mobility for every choice of axes. The ballistic conductance is per area of the named plane. x lies along a, y in the plane of a and b, and z at right angles to both.", "tests": "Our tests, as shares of a Hall tensor's largest component (or of 0.5e-10 m³/C, if that is more), for assumed scattering: in the main method, finer meshes and sheets moved about 4,000 metals' tensors at 0 K by a median 0.3%, about one in 100 by over 10%, and the worst by 56%. Our own sum over the triangles stands in for the orbits where the usual sheets failed, where ρλ differs over tenfold between directions, or where the tensors at 0 and 295 K lie very far apart. In PBEsol, VASP with BoltzTraP2 repeated 131 cells of up to 8 atoms within a median 2.5% for equal paths and 5% for equal times, though a tenth were over about 20% off, and the worst 73%. The finer settings moved the mean transverse magnetoresistance at 100 T nm by a median 0.3% of itself and up to 20%, where it's over 0.001%. HSE06's k-mesh is twice as coarse as the others', and neither it nor the phonons' meshes were tested.", "lab_check": "Our Hall coefficients missed their lab check, which was fixed beforehand for equal paths. In 15 nonmagnetic compounds at room temperature, two of them silicides and none an aluminide, the main method's differed from the measured ones by a median 59%, with one sign wrong, and 5 of 14 elements' signs were wrong too. For equal times the compounds' differed by 57%, with no sign wrong. With the phonons' own scattering they differed by 39%, with no sign wrong, in the 14 that gave a value. Most of the measurements are of films or were read off figures, and three doubtful ones were left out. Other studies of three of our worst misses, which we looked for only afterwards, differ from those used by up to tenfold and lie nearer to ours, so these figures may overstate our errors up to twofold.", "doubts": ["Some of these results are doubtful; see the notes after them."], "with_the_phonons'_scattering": {"method": "The linearised Boltzmann equation was solved at 295 K, at each functional's own 0 K lattice and without spin–orbit coupling, with harmonic phonons and their couplings from density-functional perturbation theory. It leaves out thermal expansion, anharmonicity, defects and all other scattering. The mean free path is ρλ over the resistivity, averaged over three axes.", "doubts": ["Some of these results are doubtful; see the notes after them."], "by_method": {"r²SCAN": {"Hall_coefficient_1e-10_m3_C": 4.79, "resistivity_uohm_cm": 198.0, "mean_free_path_nm": 0.543, "Hall_mobility_cm2_V_s": 2.4, "cell_lengths_A": [5.294, 5.294, 5.294]}}, "the_resistivity's_lab_check": "This method missed its lab check. At room temperature the main method differed from the measured phonon-limited resistivities of 10 compounds by a factor of 1.6 on average (7 too low). Studies of one compound can differ by 70%. It differed from 16 less certain values, most of which include defects' resistance, by a factor of 1.9 on average (15 too low).", "notes_on_the_results": {"doubts": ["In r²SCAN its mean free path is only a few atomic spacings, where the Boltzmann equation is unreliable."]}}, "Hall_coefficient_at_295_K_for_assumed_scattering_1e-10_m3_C": {"r²SCAN": {"equal_mean_free_paths": 3.41, "equal_relaxation_times": 4.61}, "PBEsol": {"equal_mean_free_paths": 2.97, "equal_relaxation_times": 4.26}, "LAK": {"equal_mean_free_paths": 3.53, "equal_relaxation_times": 4.69}, "HSE06": {"equal_mean_free_paths": 3.92, "equal_relaxation_times": 4.67}, "r²SCAN with spin–orbit coupling": {"equal_mean_free_paths": 3.26, "equal_relaxation_times": 4.14}}, "its_mean_for_equal_paths": {"sign": "All 5 methods with a value have it positive, though they share that assumption.", "range_across_methods_1e-10_m3_C": 0.95, "as_percent_of_their_mean_size": 28.0}, "from_that_mean": {"r²SCAN": {"sign": "as of holes", "Hall_density_1e22_per_cm3": 1.83, "Hall_density_per_atom": 0.339, "Hall_mobility_for_each_nm_of_path_cm2_V_s": 3.14}, "PBEsol": {"sign": "as of holes", "Hall_density_1e22_per_cm3": 2.1, "Hall_density_per_atom": 0.39, "Hall_mobility_for_each_nm_of_path_cm2_V_s": 2.87}, "LAK": {"sign": "as of holes", "Hall_density_1e22_per_cm3": 1.77, "Hall_density_per_atom": 0.328, "Hall_mobility_for_each_nm_of_path_cm2_V_s": 3.03}, "HSE06": {"sign": "as of holes", "Hall_density_1e22_per_cm3": 1.59, "Hall_density_per_atom": 0.295, "Hall_mobility_for_each_nm_of_path_cm2_V_s": 3.22}, "r²SCAN with spin–orbit coupling": {"sign": "as of holes", "Hall_density_1e22_per_cm3": 1.91, "Hall_density_per_atom": 0.355, "Hall_mobility_for_each_nm_of_path_cm2_V_s": 2.96}}, "by_band_in_r²SCAN_for_equal_paths": {"about": "The bands near the Fermi level, upwards in energy, but for those with next to no part. Two that a screw axis sticks together on a face of the zone count as one.", "bands": [{"percent_of_the_conductivity": 0.2, "part_of_the_mean_Hall_coefficient_1e-10_m3_C": 0.08}, {"percent_of_the_conductivity": 7.5, "part_of_the_mean_Hall_coefficient_1e-10_m3_C": 1.23}, {"percent_of_the_conductivity": 12.1, "part_of_the_mean_Hall_coefficient_1e-10_m3_C": 0.871}, {"percent_of_the_conductivity": 16.3, "part_of_the_mean_Hall_coefficient_1e-10_m3_C": 0.729}, {"percent_of_the_conductivity": 29.1, "part_of_the_mean_Hall_coefficient_1e-10_m3_C": 0.501}, {"percent_of_the_conductivity": 34.8, "part_of_the_mean_Hall_coefficient_1e-10_m3_C": -0.004}]}, "magnetoresistance": {"about": "The rise of the resistivity in a field, in % and to no finer than 0.001, for equal paths. It depends only on the field times the path. A mean is over fields and currents along x, y and z. These values have no lab check.", "transverse_mean": {"r²SCAN": {"100 T nm": 1.5, "1000 T nm": 47.0}, "PBEsol": {"100 T nm": 1.6, "1000 T nm": 49.0}, "LAK": {"100 T nm": 1.5, "1000 T nm": 43.0}, "HSE06": {"100 T nm": 1.2, "1000 T nm": 40.0}, "r²SCAN with spin–orbit coupling": {"100 T nm": 1.4, "1000 T nm": 47.0}}, "longitudinal_mean": {"r²SCAN": {"100 T nm": 0.58, "1000 T nm": 12.0}, "PBEsol": {"100 T nm": 0.63, "1000 T nm": 13.0}, "LAK": {"100 T nm": 0.53, "1000 T nm": 9.4}, "HSE06": {"100 T nm": 0.24, "1000 T nm": 4.9}, "r²SCAN with spin–orbit coupling": {"100 T nm": 0.65, "1000 T nm": 13.0}}}, "Fermi_surface": {"r²SCAN": {"rho_lambda_1e-16_ohm_m2": 10.9, "mean_speed_1e5_m_s": 3.39, "ballistic_conductance_1e15_S_m2": {"(001)": 0.655, "(110)": 0.696, "(111)": 0.704}}, "PBEsol": {"rho_lambda_1e-16_ohm_m2": 10.4, "mean_speed_1e5_m_s": 3.03, "ballistic_conductance_1e15_S_m2": {"(001)": 0.683, "(110)": 0.73, "(111)": 0.744}}, "LAK": {"rho_lambda_1e-16_ohm_m2": 11.7, "mean_speed_1e5_m_s": 3.71, "ballistic_conductance_1e15_S_m2": {"(001)": 0.613, "(110)": 0.648, "(111)": 0.653}}, "HSE06": {"rho_lambda_1e-16_ohm_m2": 12.2, "mean_speed_1e5_m_s": 4.6, "ballistic_conductance_1e15_S_m2": {"(001)": 0.591, "(110)": 0.621, "(111)": 0.626}}, "r²SCAN with spin–orbit coupling": {"rho_lambda_1e-16_ohm_m2": 11.0, "mean_speed_1e5_m_s": 3.04, "ballistic_conductance_1e15_S_m2": {"(001)": 0.645, "(110)": 0.687, "(111)": 0.695}}}, "at_0_K": {"Hall_coefficient_1e-10_m3_C": {"r²SCAN": {"equal_mean_free_paths": 3.22, "equal_relaxation_times": 4.77}}, "largest_change_of_a_component_with_finer_meshes_and_sheets_in_r²SCAN": {"equal_mean_free_paths": {"1e-10_m3_C": 0.006, "percent_of_the_largest_component": 0.2}, "equal_relaxation_times": {"1e-10_m3_C": 0.006, "percent_of_the_largest_component": 0.1}}}, "copper_calculated_likewise": {"Hall_coefficient_at_295_K_1e-10_m3_C": {"with_the_phonons'_scattering": {"r²SCAN": -0.399, "PBEsol": -0.389, "RPBE": -0.477}, "equal_mean_free_paths": {"r²SCAN": -0.357, "PBEsol": -0.358, "LAK": -0.35, "HSE06": -0.375}, "equal_relaxation_times": {"r²SCAN": -0.452, "PBEsol": -0.453, "LAK": -0.444, "HSE06": -0.472}}, "transverse_magnetoresistance_at_100_T_nm_percent": {"r²SCAN": 0.027, "PBEsol": 0.027, "LAK": 0.027, "HSE06": 0.028}}, "structure_in_r²SCAN": {"conventional_cell": {"lengths_A": [5.2935, 5.2935, 5.2935], "angles_deg": [90.0, 90.0, 90.0]}, "primitive_vectors_A": [[5.2935, 0.0, 0.0], [0.0, 5.2935, 0.0], [0.0, 0.0, 5.2935]], "fractional_sites": [["Ta", 0.25, 0.0, 0.5], ["Ta", 0.75, 0.0, 0.5], ["Ta", 0.5, 0.25, 0.0], ["Ta", 0.5, 0.75, 0.0], ["Ta", 0.0, 0.5, 0.25], ["Ta", 0.0, 0.5, 0.75], ["Sn", 0.0, 0.0, 0.0], ["Sn", 0.5, 0.5, 0.5]]}, "notes_on_the_results": {"doubts": ["In HSE06 the program warned of a possible lower state, with a gap or unpaired spins, though true metals can get that warning too. None was searched for."]}, "run_times": ["r²SCAN relaxation of the crystal, with a search for lower electronic states, in our DFT code (8 atoms): 83 s on 32 vCPUs (AMD EPYC).", "r²SCAN Fermi sheets at 295 K, with their orbits in a magnetic field, in our DFT code, in which at least one calculation stopped for want of memory: 93 s on 16 vCPUs (Intel Xeon).", "r²SCAN Fermi sheets at 295 K, with their orbits in a magnetic field, in our DFT code (8 atoms): 42 s on 16 vCPUs (AMD EPYC).", "r²SCAN Fermi sheets at 0 K, with their orbits in a magnetic field, in our DFT code, 2 runs (8 atoms): 22 to 35 s each on 16 vCPUs (Intel Xeon).", "PBEsol Fermi sheets at 295 K, with their orbits in a magnetic field, in our DFT code, in which at least one calculation stopped for want of memory: 56 s on 16 vCPUs (Intel Xeon).", "PBEsol Fermi sheets at 295 K, with their orbits in a magnetic field, in our DFT code (8 atoms): 54 s on 16 vCPUs (Intel Xeon).", "LAK Fermi sheets at 295 K, with their orbits in a magnetic field, in our DFT code, in which at least one calculation stopped for want of memory: 128 s on 16 vCPUs (Intel Xeon).", "LAK Fermi sheets at 295 K, with their orbits in a magnetic field, in our DFT code (8 atoms): 31 s on 16 vCPUs (AMD EPYC).", "HSE06 Fermi sheets at 295 K, with their orbits in a magnetic field, in our DFT code (8 atoms): 244 s on 16 vCPUs (Intel Xeon).", "r²SCAN with spin–orbit coupling Fermi sheets at 295 K, with their orbits in a magnetic field, in our DFT code, in which at least one calculation stopped for want of memory: 50 s on 16 vCPUs (AMD EPYC).", "r²SCAN with spin–orbit coupling Fermi sheets at 295 K, with their orbits in a magnetic field, in our DFT code (8 atoms): 70 s on 16 vCPUs (Intel Xeon).", "r²SCAN phonons and their Hall coefficient, in our DFT code (8 atoms): 734 s on 32 vCPUs (AMD EPYC).", "r²SCAN Fermi sheets at 295 K, for the sum over their triangles, in our DFT code (8 atoms): 77 s on 16 vCPUs (Intel Xeon).", "PBEsol Fermi sheets at 295 K, for the sum over their triangles, in our DFT code (8 atoms): 27 s on 16 vCPUs (Intel Xeon).", "LAK Fermi sheets at 295 K, for the sum over their triangles, in our DFT code (8 atoms): 27 s on 16 vCPUs (AMD EPYC).", "r²SCAN with spin–orbit coupling Fermi sheets at 295 K, for the sum over their triangles, in our DFT code, 2 runs (8 atoms): 51 to 241 s each on 16 vCPUs (AMD EPYC)."]}